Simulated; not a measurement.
{"formula": "Mg4Te3Se", "space_group": "R3m", "property": "effective masses", "method": {"name": "r²SCAN+rVV10 without spin–orbit coupling or phonons, as the bare bands' conductivity masses, averaged over each edge's carriers at 300 K", "program": "The DFT code and BoltzTraP2 26.3.1", "known_error": "In our tests against HSE06 with spin–orbit coupling, r²SCAN's mean masses were 8% off for the electrons of 12 semiconductors and 13% off for the holes of nine, which were mostly too light."}, "notes": ["A carrier's mass is the harmonic mean over directions.", "The distance to the next band is the least at one k-point, among the states within 0.1 eV of the edge.", "Spin–orbit coupling on its heavy atoms can change the masses markedly.", "Spin–orbit coupling splits a degenerate valence top, and can make the holes' density-of-states mass lighter.", "The remaining notes are on the crystal's structure and ground state.", "The gap in r²SCAN+rVV10 is typically 20 to 30% too narrow, by our tests.", "With spin–orbit coupling a gap in r²SCAN+rVV10 is usually too narrow, so it needn't be nearer the real one than the gap without."], "caution": "The crystal's structure or ground state is in some doubt; see the notes after the results.", "values": {"electron_mass_mₑ": 0.24, "electron_masses_by_direction_mₑ": {"in the ab plane": 0.24, "along c": 0.26}, "electron_density_of_states_mass_mₑ": 0.23, "effective_density_of_conduction_states_at_300_K_per_cm3": 2.9e+18, "conduction_bottom_at": "Γ", "distance_to_the_next_conduction_band_eV": 1.24, "hole_mass_mₑ": 1.3, "hole_masses_by_direction_mₑ": {"in the ab plane": 0.91, "along c": 30}, "hole_density_of_states_mass_mₑ": 2.7, "effective_density_of_valence_states_at_300_K_per_cm3": 1.1e+20, "valence_top_at": "Γ", "distance_to_the_next_valence_band_eV": 0.0}, "structure": {"cell": {"a": 4.46, "c": 43.801}, "sites": [["Mg", "3a", 0, 0, 0], ["Mg", "3a", 0, 0, 0.247], ["Mg", "3a", 0, 0, 0.4941], ["Mg", "3a", 0, 0, 0.741], ["Te", "3a", 0, 0, 0.1835], ["Te", "3a", 0, 0, 0.4305], ["Te", "3a", 0, 0, 0.9364], ["Se", "3a", 0, 0, 0.6824]], "relaxed_in": "r²SCAN+rVV10", "starting_structure": "a calculated one from the Alexandria database"}, "ground_state": {"method": "r²SCAN+rVV10", "program": "dft", "energy_above_hull_meV_per_atom": 26, "magnetic_order": "none"}, "notes_on_the_results": {"notes": ["Two bands meet at the valence top.", "The remaining notes are on the crystal's structure and ground state.", "Another structure of this formula, one from the Materials Project in space group P-4m2, lies 7 meV per atom below the crystal."]}, "run_times": {"this_property": ["r²SCAN+rVV10 single point with band energies, 2 runs (8 atoms, 49 k-points): 8 s (bands at 1 k-point) and 15 s (bands at 30 k-points) on 4 vCPUs (AMD EPYC).", "r²SCAN+rVV10 single point with band energies, 5 runs (8 atoms, 49 k-points): from 6 s (bands at 127 k-points) to 16 s (bands at 320 k-points) on 16 vCPUs (AMD EPYC), summing to 56 s.", "BoltzTraP2, band interpolation and Boltzmann transport (8 atoms, 8 bands, 505 irreducible k-points): 12 s on 4 vCPUs (AMD EPYC).", "Together these used 17 vCPU-minutes."]}}